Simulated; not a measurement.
{"formula": "CdGaON", "space_group": "Pca2_1", "property": "relaxed structure and formation energy", "method": {"name": "r²SCAN", "program": "dft", "known_error": "On compounds other than oxides and halides in our tests, it missed measured formation enthalpies by 0.06 eV per atom and volumes by 1.6% on average. Its competing phases and elements may have used one too. Put on one zero, their energies agreed within 0.13 meV per atom in nine of ten, but about one magnetic run in fifty ended in another state."}, "notes": ["A learned potential took the relaxation's first steps, and DFT finished it. No distortion of lower symmetry was looked for, except any that an order of spins or orbitals brings, so the crystal may be unstable against one.", "The hull is built from a list of measured and predicted phases of these elements, in the same method. Most of those were relaxed by a learned potential and then loosely by DFT, which in a few left the potential's cell as it was.", "The formation energy is relative to hcp Cd, α-Ga, O₂ molecules and N₂ molecules.", "Our list of phases has no other structure of this formula, so none was compared.", "The gap of an oxide of Zn, Cd, In or tetravalent Sn in r²SCAN is often half the real one."], "values": {"formation_energy_eV_per_atom": -0.93, "energy_above_hull_meV_per_atom": 51, "cohesive_energy_eV_per_atom": 3.82, "band_gap_eV": 0.87, "gap_is_direct": true, "least_direct_gap_eV": 0.87, "density_g_per_cm3": 6.56, "volume_Å3_per_atom": 13.42, "magnetic_order": "none", "dimensions_of_bonding": 3, "is_polar": true, "nearest_neighbours_Å": {"Ga–N": 1.92, "Ga–O": 1.92, "Cd–N": 2.19}, "neighbours": {"Cd": "1 N at 2.19 Å and 3 O (1 at 2.20, 1 at 2.25 and 1 at 2.29 Å) [CdNO₃ tetrahedron, angles 100 to 125°]", "Ga": "1 O at 1.92 Å and 3 N (1 at 1.92 and 2 at 1.93 Å) [GaON₃ tetrahedron]", "O": "1 Ga at 1.92 Å and 3 Cd (1 at 2.20, 1 at 2.25 and 1 at 2.29 Å)", "N": "3 Ga (1 at 1.92 and 2 at 1.93 Å) and 1 Cd at 2.19 Å"}, "shortest_distances_of_other_pairs_Å": {"Cd–Ga": 3.19, "Ga–Ga": 3.22, "Cd–Cd": 3.39}, "lowest_mixture_of_other_formulas": [{"formula": "Ga2O3", "space_group": "C2/m", "share_of_atoms": 0.417, "formation_energy_eV_per_atom": -2.087, "structure_is_from": "the Materials Project"}, {"formula": "Cd", "share_of_atoms": 0.25}, {"formula": "N2", "space_group": "Pa-3", "share_of_atoms": 0.167, "formation_energy_eV_per_atom": -0.016, "structure_is_from": "the Materials Project"}, {"formula": "GaN", "space_group": "P6_3mc", "share_of_atoms": 0.167, "formation_energy_eV_per_atom": -0.653, "structure_is_from": "the Materials Project"}], "energy_above_that_mixture_meV_per_atom": 51}, "structure": {"cell": {"a": 5.803, "b": 6.92, "c": 5.347}, "sites": [["Cd", "4a", 0.0711, 0.1448, 0], ["Ga", "4a", 0.0909, 0.6051, 0.0097], ["O", "4a", 0.0479, 0.1516, 0.4268], ["N", "4a", 0.1042, 0.5937, 0.3694]], "relaxed_in": "r²SCAN", "before_relaxation": {"source": "a calculated one from the Open Quantum Materials Database", "space_group": "Pca2_1", "cell": {"a": 5.805, "b": 6.964, "c": 5.347}, "sites": [["Cd", "4a", 0.0707, 0.145, 0], ["Ga", "4a", 0.0913, 0.6047, 0.0113], ["O", "4a", 0.0468, 0.1515, 0.4286], ["N", "4a", 0.1037, 0.5932, 0.3711]]}}, "notes_on_the_results": {"notes": ["Through its 3 O and 1 N, Cd shares corners with 6 Cd (Cd–O–Cd 97 to 105°) and 6 Ga. Through its 1 O and 3 N, Ga shares corners with 6 Cd and 6 Ga (Ga–N–Ga 113 to 115°).", "No moments survive from a start with parallel spins.", "The band gap is direct, at Γ."]}, "run_times": {"relaxation_and_ground_state": ["The learned potential PET-MAD, first guess at the structure, which DFT may not use (16 atoms): 15 s on 4 vCPUs (AMD EPYC).", "r²SCAN single point, 3 runs (16 atoms): from 13 s (48 k-points, spin-polarised) to 36 s (192 k-points) on 4 vCPUs, summing to 69 s.", "r²SCAN relaxation (16 atoms, 96 k-points, 4 steps): 7 s on 16 vCPUs (AMD EPYC).", "r²SCAN single point with band energies (16 atoms, 120 k-points, bands at 128 k-points): 15 s on 16 vCPUs (AMD EPYC).", "r²SCAN single point with band energies, 2 runs (16 atoms, 120 k-points): 21 s (bands at 7 k-points) and 24 s (bands at 4 k-points) on 4 vCPUs (AMD EPYC).", "Together these used 14 vCPU-minutes."]}}